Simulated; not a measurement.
{"formula": "Tl2Pb3NpSe6", "space_group": "C2/m", "property": "relaxed structure and formation energy", "method": {"name": "r²SCAN+rVV10", "program": "dft", "known_error": "On compounds of Pa to Cm in our tests, with or without rVV10, it missed over 50 measured formation enthalpies by 0.07 to 0.08 eV per atom and 147 volumes by 2.2% on average."}, "notes": ["A learned potential took the relaxation's first steps, and DFT finished it. No distortion of lower symmetry was looked for, except any that an order of spins or orbitals brings, so the crystal may be unstable against one.", "The hull is built from a list of measured and predicted phases of these elements, in the same method. Most of those were relaxed by a learned potential and then loosely by DFT, which in a few left the potential's cell as it was.", "In our tests the cohesive energies of Th to Cm missed by up to 1 eV per atom.", "Without spin–orbit coupling, which lowers free atoms of Tl, Pb, Bi and Po, the cohesive energy is too high.", "A label such as Pb1 counts that element's sites, in the structure's order.", "The formation energy is relative to hcp Tl, fcc Pb, α-Np and trigonal Se.", "Our list of phases has no other structure of this formula, so none was compared.", "A partly filled 5f shell has several states in r²SCAN, and a calculation can end in one that is up to 0.1 eV per atom above the lowest, with another gap and another ranking of the magnetic orders.", "The moments on neptunium are the spins alone, without the orbital moment, which opposes the spin and is usually as large or larger. The real moments on neptunium, and their order, may be quite different, or they may vanish.", "Neptunium has no stable isotope, so this crystal is radioactive.", "r²SCAN+rVV10 can choose the wrong magnetic order, or give one to a crystal that really has none."], "values": {"formation_energy_eV_per_atom": -0.853, "energy_above_hull_meV_per_atom": 18, "cohesive_energy_eV_per_atom": 3.78, "band_gap_eV": 0.81, "gap_is_direct": false, "least_direct_gap_eV": 0.86, "density_g_per_cm3": 8.13, "volume_Å3_per_atom": 29.63, "magnetic_order": "antiferromagnetic", "kind_of_order_is_decided_in_this_method": true, "net_moment_μB_per_formula_unit": 0.0, "dimensions_of_bonding": 3, "is_polar": false, "nearest_neighbours_Å": {"Np–Se": 2.83, "Pb–Se": 2.94, "Tl–Se": 3.16}, "neighbours": {"Tl": "6 Se (2 at 3.16, 2 at 3.19 and 2 at 3.24 Å) [TlSe₆ octahedron, angles 80 to 96°]", "Pb1": "6 Se (4 at 3.03 and 2 at 3.28 Å) [PbSe₆ octahedron, angles 81 to 99°]", "Pb2": "6 Se (2 at 2.94, 2 at 3.03 and 2 at 3.42 Å)", "Np": "6 Se (4 at 2.83 and 2 at 2.92 Å) [NpSe₆ octahedron]", "Se1": "1 Np at 2.92 Å, 3 Pb (2 at 2.94 and 1 at 3.28 Å) and 2 Tl at 3.24 Å", "Se2": "1 Np at 2.83 Å, 3 Pb (2 at 3.03 and 1 at 3.42 Å) and 2 Tl at 3.16 and 3.19 Å"}, "lowest_mixture_of_other_formulas": [{"formula": "PbSe", "space_group": "Fm-3m", "share_of_atoms": 0.463, "formation_energy_eV_per_atom": -0.669, "structure_is_from": "the Materials Project"}, {"formula": "Tl4NpSe4", "space_group": "C2/m", "share_of_atoms": 0.25, "formation_energy_eV_per_atom": -0.881, "structure_is_from": "Alexandria"}, {"formula": "Tl3PbNp2Se6", "space_group": "C2/m", "share_of_atoms": 0.222, "formation_energy_eV_per_atom": -1.114, "structure_is_from": "Alexandria"}, {"formula": "Np2Se5", "space_group": "P4_2/nmc", "share_of_atoms": 0.065, "formation_energy_eV_per_atom": -1.431, "structure_is_from": "the Materials Project"}], "energy_above_that_mixture_meV_per_atom": 18}, "structure": {"cell": {"a": 7.72, "b": 13.278, "c": 7.388, "beta": 110.09}, "sites": [["Tl", "4g", 0, 0.1692, 0], ["Pb", "2c", 0, 0, 0.5], ["Pb", "4h", 0, 0.3386, 0.5], ["Np", "2b", 0, 0.5, 0], ["Se", "4i", 0.2821, 0, 0.2535], ["Se", "8j", 0.2293, 0.3518, 0.2408]], "relaxed_in": "r²SCAN+rVV10", "before_relaxation": {"source": "a calculated one from the Alexandria database", "space_group": "C2/m", "cell": {"a": 7.784, "b": 13.511, "c": 7.48, "beta": 110.05}, "sites": [["Tl", "4g", 0, 0.1716, 0], ["Pb", "2c", 0, 0, 0.5], ["Pb", "4h", 0, 0.3425, 0.5], ["Np", "2b", 0, 0.5, 0], ["Se", "4i", 0.2812, 0, 0.2515], ["Se", "8j", 0.2278, 0.354, 0.2397]]}}, "notes_on_the_results": {"notes": ["Through its 6 Se, Tl shares edges with 3 Tl, 6 Pb and 3 Np, and corners with 6 Pb. Through its 6 Se, each Pb shares edges with 4 Tl, 6 Pb and 2 Np, and corners with 4 Tl and 2 Np. Through its 6 Se, Np shares edges with 6 Tl and 6 Pb, and corners with 6 Pb.", "Its gap is called direct or indirect in the zone of the magnetic cell, which is twice as large as the crystal's primitive cell and folds its bands. r²SCAN puts the filled 5f levels of neptunium too high and the empty ones too low, so the real gap may be much wider than r²SCAN's. The calculation leaves out spin–orbit coupling, which may narrow or close its gap. In our tests on 186 insulators with lead, it took 0.3 eV off the gap in the median, and up to 1.4.", "Its bands and formation energy have no values with spin–orbit coupling, since the further runs for that didn't find the crystal's gap again, even without the coupling. In r²SCAN+rVV10 their gaps are 0.76 eV with it and 0.70 eV without it, on their own k-mesh."]}, "run_times": {"relaxation_and_ground_state": ["The learned potential PET-OMat, first guess at the structure, which DFT may not use (12 atoms): 11 s on 4 vCPUs (AMD EPYC).", "r²SCAN+rVV10 single point (12 atoms, 3×3×3 k-mesh, spin-polarised): 4.8 min on 4 vCPUs (Intel Xeon).", "r²SCAN+rVV10 single point, 8 runs (spin-polarised): from 50 s (12 atoms, 60 k-points, light settings) to 3.1 min (12 atoms, 160 k-points) on 16 vCPUs (Intel Xeon), summing to 14 min.", "r²SCAN+rVV10 relaxation, 4 runs (spin-polarised): from 3.8 min (12 atoms, 60 k-points, 7 steps) to 7.1 min (24 atoms, 60 k-points, 2 steps) on 16 vCPUs (Intel Xeon), summing to 22 min.", "r²SCAN+rVV10 relaxation, 2 runs (24 atoms, spin-polarised): 7.9 min (30 k-points, 4 steps) and 8.0 min (60 k-points, 2 steps) on 32 vCPUs (Intel Xeon).", "r²SCAN+rVV10 single point with band energies, 4 runs (24 atoms, spin-polarised): from 2.8 min (60 k-points, bands at 31 k-points) to 6.4 min (60 k-points, bands at 91 k-points) on 16 vCPUs (Intel Xeon), summing to 17 min.", "r²SCAN+rVV10+SOC single point with band energies (24 atoms, 24 k-points, bands at 12 k-points): 22 min on 16 vCPUs (Intel Xeon).", "Together these used 29 vCPU-hours."]}}